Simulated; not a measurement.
{"formula": "Ba2Ca3Bi4", "space_group": "P2_1/c", "property": "band gap", "method": {"name": "HSE06, without phonons or spin–orbit coupling, but for the values that name the coupling", "program": "dft", "known_error": "In our tests on 56 compounds of Tl, Pb or Bi, HSE06 without spin–orbit coupling missed the measured gap by 0.5 eV on average, and was usually too wide."}, "notes": ["HSE06's band edges were sought on its k-mesh, at points where the ground state's bands lie at or near their edges, and where its own levels pointed to a narrower gap. So a place that symmetry doesn't fix is usually taken from those bands, and is only rough.", "The change that spin–orbit coupling makes to the gap is from HSE06 made self-consistent with it.", "The gap with the coupling is the one to compare with measurement.", "In our tests on 16 gaps under 4 eV, HSE06 with the coupling was 0.2 eV narrower than measured on average, and it can be 1 eV narrower in an ionic crystal.", "Coordinates of k are in the reciprocal axes of the conventional cell.", "The remaining notes are on the crystal's structure and ground state.", "The ground state's two gaps alone don't show whether spin–orbit coupling has inverted the bands."], "caution": "Some of these results are doubtful; see the notes after them.", "structure": {"cell": {"a": 8.363, "b": 9.279, "c": 8.704, "beta": 108.44}, "sites": [["Ba", "4e", 0.305, 0.1789, 0.445], ["Ca", "2a", 0, 0, 0], ["Ca", "4e", 0.2331, 0.64, 0.2166], ["Bi", "4e", 0.0165, 0.6469, 0.8401], ["Bi", "4e", 0.4138, 0.5404, 0.6326]], "relaxed_in": "r²SCAN+rVV10", "starting_structure": "a calculated one from the Alexandria database"}, "values": {"band_gap_eV": 0.56, "gap_type": "indirect", "valence_top_at": "Γ", "conduction_bottom_at": "near k = (0.25, 0, −0.35)", "least_direct_gap_eV": 0.82, "least_direct_gap_at": "zone-boundary point k = (0.5, 0, 0)", "band_gap_with_spin_orbit_eV": 0.31, "least_direct_gap_with_spin_orbit_eV": 0.44}, "ground_state": {"method": "r²SCAN+rVV10", "program": "dft", "energy_above_hull_meV_per_atom": 0, "band_gap_eV": 0.43, "band_gap_with_spin_orbit_eV": 0.21, "magnetic_order": "none"}, "notes_on_the_results": {"notes": ["At their nearest, the two edges' k-points lie 0.28 Å⁻¹ apart.", "In so narrow a gap the coupling may have inverted the bands, which this calculation doesn't check."]}, "run_times": {"this_property": ["HSE06 single point with band energies, 2 runs (18 atoms): 49 s (24 k-points, bands at 6 k-points) and 68 s (20 k-points, bands at 8 k-points) on 32 vCPUs (AMD EPYC).", "HSE06 single point with band energies (18 atoms, 6 k-points, bands at 8 k-points): 46 s on 16 vCPUs (AMD EPYC).", "HSE06+SOC single point with band energies, 2 runs (18 atoms, 20 k-points): 25 min (bands at 3 k-points) and 31 min (bands at 5 k-points) on 8 vCPUs (AMD EPYC).", "Together these used 8.7 vCPU-hours."]}}